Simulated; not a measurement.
{"formula": "Hf5Al2C3", "space_group": "R-3m", "property": "surface energy and work function", "of": {"face": "(0 0 0 1)", "terminations": ["Hf, with C at 1.18 Å beneath it as cut", "Al, with Hf at 2.33 Å and C at 3.57 Å beneath it as cut"]}, "method": {"name": "r²SCAN on a slab", "program": "dft", "known_error": "In our r²SCAN tests, work functions were 0.2 eV too low on average and up to 0.7 (37 faces of 16 crystals), and five elements' mean surface energies within 21% of measurement; compounds' are untested."}, "notes": ["The surface stress is rough: in our test on one face of a metal, it went from 0.8 to 1.9 N/m with the mesh and the thickness.", "The cut breaks 32.3 Hf–Al (3.01 Å) bonds per nm², for the two new faces together.", "The slab's two sides differ, so its energy and stress are their means, and any pair of numbers is in the order of the terminations.", "The slab is bare and stoichiometric. A learned potential (PET-OMat) chose its cut and starting positions, from which r²SCAN relaxed it, with its middle held. A reconstruction may have been missed, and no other thickness was tried.", "The values leave out spin–orbit coupling."], "values": {"mean_surface_energy_J_per_m2": 2.07, "work_function_eV": [4.77, 4.21], "mean_tensile_surface_stress_averaged_over_directions_N_per_m": 2.1, "outer_atoms_move_out_from_slab_middle_A": [{"Hf": -0.02}, {"Al": -0.06}]}, "structure": {"cell": {"a": 3.275, "c": 50.915}, "sites": [["Hf", "3a", 0, 0, 0], ["Hf", "6c", 0, 0, 0.1912], ["Hf", "6c", 0, 0, 0.283], ["Al", "6c", 0, 0, 0.0964], ["C", "3b", 0, 0, 0.5], ["C", "6c", 0, 0, 0.3606]], "relaxed_in": "r²SCAN", "starting_structure": "a calculated one, made by putting other elements into a structure from the Materials Project or the Crystallography Open Database and relaxing it with the learned potential PET-OMat", "slab": {"atoms": 10, "thickness_A": 17.0, "surface_cell": {"a": 3.28, "b": 3.28, "gamma": 120.0}}}, "ground_state": {"method": "r²SCAN", "program": "dft", "energy_above_hull_meV_per_atom": 10, "magnetic_order": "none"}, "notes_on_the_results": {"notes": ["Another cut of this face gives 2.1 J/m², as the mean of its two sides."]}, "run_times": {"this_property": ["The learned potential PET-OMat, first guess at the structure, which DFT may not use (10 atoms): 12 s on 4 vCPUs (AMD EPYC).", "The learned potential PET-OMat, screening and relaxations of candidate slabs, 3 runs (at most 112 atoms): from 78 s (1 face) to 4.4 min (14 faces) on 16 vCPUs (Intel Xeon), summing to 7.6 min.", "r²SCAN relaxation in a fixed cell, 2 runs (10 atoms, 121 k-points, cell with vacuum, 5 steps): 16 to 22 s each on 4 vCPUs (Intel Xeon 6975P-C).", "r²SCAN relaxation in a fixed cell, 2 runs (40 atoms, 33 k-points, cell with vacuum, 7 steps): 78 s to 3.6 min each on 16 vCPUs (AMD EPYC).", "r²SCAN single point, 6 runs: from 25 s (10 atoms, 289 k-points, cell with vacuum) to 3.6 min (40 atoms, 68 k-points, cell with vacuum) on 4 vCPUs, summing to 9.3 min.", "r²SCAN single point (40 atoms, 68 k-points, cell with vacuum): 3.1 min on 16 vCPUs (AMD EPYC).", "Together these used 4.8 vCPU-hours.", "These runs were for 4 cuts of its faces together."]}}